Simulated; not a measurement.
{"fragment": "CH3C", "formula": "C2H3", "face": "TiN(100)", "about": "Part of a network of reactions for the thermal atomic layer deposition of TiN on itself. The slab was cut from the crystal at rev-vdW-DF2's lattice (a = 4.230 Å), and is 6.4 Å thick, with its lowest 50% of atoms held and N and Ti outermost. In rev-vdW-DF2 it had the lowest surface energy of 6 endings with the film's own formula, of 6 low-index faces that aren't polar, each in its smallest cell. In rev-vdW-DF2's tests of this slab with Cl, CO and an adatom, a finer k-mesh than the energies' moved an energy of adsorption by up to 0.03 eV (1.4%), a wider cell (where the site was the same) by 0.010 eV (0.5%), and more held layers by 0.12 eV (6.2%), where the percentages are of those energies' mean size. Its low work function can bring the program's warning of density in the vacuum, but 7.5 Å more vacuum moved the energies of NH₃, NH₂ and Br by under 0.001 eV (0.1% of their binding). Vibrations are taken on a rigid slab, so by the reduced mass the stretch of a bond to one of its N, other than H's, can be a quarter or more too low.", "method": "Plane-wave PAW DFT. rev-vdW-DF2 made the structures and vibrations, from starts that learned potentials proposed, and r²SCAN+rVV10, optB88-vdW and RPBE are single points on those structures. optB88-vdW is close kin to rev-vdW-DF2, so their agreement shows little, and RPBE has no dispersion, so it binds large fragments too weakly. A star marks what is adsorbed. Each fragment is alone in its cell on a clean face, where a film that grows is crowded and rough. Energies are electronic, with no zero-point energy unless they say so. The slab is Ti48N48, with its lowest 48 atoms held, in a cell of 1.07 nm² by 22.5 Å, with a dipole correction. Its k-mesh is 2×2 shifted for structures and 3×3 for energies, which are extrapolated from a Gaussian smearing of 0.2 eV. Each energy had a search for lower electronic states. rev-vdW-DF2's also tested for a magnet, and the other methods have spin only where it found one. Free molecules and solids were relaxed in rev-vdW-DF2 too, in cells and meshes of their own, and each method has one cutoff for them and the slab. Atoms count as bonded within 1.22 times the sum of their covalent radii plus 0.1 Å, and hollows of different stacking aren't told apart. Wavenumbers are with the slab held still, so by the reduced mass the stretch of a bond to one of its atoms is too low, by up to about half where that atom is much the lighter.", "search": "The learned potential PET-MAD relaxed 40 starts, which were made by docking it at random sites. It then tried 16 changes to the lowest. Another learned potential relaxed 96 more starts. DFT relaxed 2 of the proposed structures.", "known_errors": ["Against 9 binding energies of H, O and small molecules on Ru, Rh and Ir, derived from measurements, the mean absolute error was 0.33 eV (29% of the mean size) in rev-vdW-DF2, 0.49 (43%) in r²SCAN+rVV10, 0.33 (29%) in optB88-vdW and 0.29 (25%) in RPBE. In rev-vdW-DF2, all of them were too strong. RPBE's error is mostly that of NH₃ and two alkanes, which it binds too weakly or not at all. In rev-vdW-DF2, 7 differences between them of over 0.2 eV (0.61 on average) were 25% off, and 100% had the right sign. So rev-vdW-DF2 missed our pass mark (0.2 eV and 25%, with differences under 50% off and 85% right in sign). Trends between faces are barely tested. No measured case had a halogen, a precursor or a large ligand, or was on Mo or a compound.", "A random 75 early fragments were searched again, about three times as hard and from another seed. In rev-vdW-DF2 that found a state over 0.1 eV lower (3% of a mean formation energy) in 6 of them, by at most 0.8 eV. The larger ones among them had had about 50 to 65 starts on PET-MAD, where later ones have 112."], "formation_energy_eV": {"reaction": "2 CH4(g) → CH3C* + 2.5 H2(g)", "rev-vdW-DF2": 2.95, "r²SCAN+rVV10": 3.13, "optB88-vdW": 2.93, "RPBE": 3.68, "range": "0.75 eV, 24% of their mean size (0.20 eV without RPBE)", "signs": "agree"}, "in_rev-vdW-DF2": {"bonded": "C to 1 N and 2 Ti", "bonds_to_the_slab_Å": {"C1–N(s)": [1.41], "C1–Ti(s)": [2.17, 2.17]}, "own_bonds_Å": {"C1–C2": 1.51, "C2–H3": 1.11, "C2–H4": 1.11, "C2–H5": 1.1}, "bader_charge_e": -0.24, "bader_charges_e": {"C1": -0.21, "C2": 0.02, "H3": -0.03, "H4": -0.03, "H5": 0.01}, "work_function_eV": {"clean": 3.17, "with_it": 3.25}, "d_band_centre_of_the_bonded_atoms_when_clean_eV": 0.79, "largest_move_of_a_slab_atom_Å": 0.12, "wavenumbers_cm-1": "106 141 156 292 377 630 959 1016 1105 1343 1400 1430 2836 2871 2996", "structure_Å": "C1 0.00 0.00 1.20; C2 0.42 0.63 2.51; H3 1.52 0.66 2.65; H4 0.04 1.66 2.64; H5 0.02 0.04 3.35; Ti(s) -1.77 0.08 -0.05; Ti(s) 0.75 -1.60 -0.05; N(s) 0.39 0.59 -0.01"}, "run_times": ["a search for a fragment's poses with the learned potential PET-MAD (101 atoms): 160 s on 16 vCPUs (Intel Xeon).", "relaxations with a learned potential, and not DFT (101 atoms): 12 s on one shared H100.", "rev-vdW-DF2 relaxation of a slab, 3 runs (96 to 101 atoms): 72 to 132 s each on 16 vCPUs (AMD EPYC, Intel Xeon).", "rev-vdW-DF2 single point on a slab, with a search for lower electronic states, 3 runs (96 to 101 atoms): 50 to 336 s each on 16 vCPUs (AMD EPYC, Intel Xeon).", "r²SCAN+rVV10 single point on a slab, with a search for lower electronic states, 2 runs (96 to 101 atoms): 124 to 131 s each on 16 vCPUs (AMD EPYC).", "optB88-vdW single point on a slab, with a search for lower electronic states, 2 runs (96 to 101 atoms): 79 to 105 s each on 16 vCPUs (Intel Xeon).", "RPBE single point on a slab, with a search for lower electronic states, 2 runs (96 to 101 atoms): 41 to 47 s each on 16 vCPUs (AMD EPYC, Intel Xeon).", "rev-vdW-DF2 force constants of an adsorbate by finite differences in the DFT code (101 atoms): 469 s on 16 vCPUs (AMD EPYC)."]}